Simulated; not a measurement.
{"formula": "HfTi4Sn", "space_group": "P6/mmm", "property": "Mössbauer parameters", "of": {"nucleus": "119Sn"}, "method": {"name": "r²SCAN", "program": "dft", "known_error": "In our tests its isomer shifts missed 27 measured ones by 0.12 mm/s on average, and its splittings were typically a quarter off, and too large for tin(II)."}, "notes": ["The parameters are for atoms at rest. Velocities are for the γ ray of 23.87 keV. The splitting has the sign of eQVzz, for the excited level's tabulated quadrupole moment Q of −132 mb (Stone, IAEA, INDC(NDS)-0833, 2021).", "The hyperfine field rests on the calculated magnetic order, leaves out its orbital and dipolar parts, and isn't given as a value. At Sb in Pd₂MnSb it was 15% too large (Phys. Rev. C 13, OSTI 7362589).", "The isomer shift is against CaSnO₃ or SnO₂, from the density at the nucleus by a straight line that is fitted to the measured shifts of 27 sites. How well it ranks similar crystals hasn't been tested.", "Spin–orbit coupling is left out, which can move the gradients at and beside Hf and Sn. In our tests it moved some heavy elements' by next to nothing, and Bi's in Bi₂Se₃ by over half.", "The gradients are those of the magnetic state, whose order, uneven filling of the orbitals or slight distortion can give a site a gradient or an asymmetry that the structure's symmetry forbids."], "caution": "The crystal's structure or ground state is in some doubt; see the notes after the results.", "structure": {"cell": {"a": 4.723, "c": 5.771}, "sites": [["Hf", "1a", 0, 0, 0], ["Ti", "4h", "1/3", "2/3", 0.2471], ["Sn", "1b", 0, 0, 0.5]], "relaxed_in": "r²SCAN", "starting_structure": "a calculated one from the Alexandria database"}, "values": {"sites": {"Sn": {"isomer_shift_mm_per_s": 1.38, "quadrupole_splitting_mm_per_s": 0.62, "Vzz_1e21_V_per_m2": -7.54, "asymmetry": 0, "Vzz_axis": "along c (towards a neighbouring Hf)", "contact_hyperfine_field_T": null}}}, "ground_state": {"method": "r²SCAN", "program": "dft", "energy_above_hull_meV_per_atom": 55, "magnetic_order": "antiferromagnetic"}, "notes_on_the_results": {"notes": ["At Sn the calculation gives a contact hyperfine field of zero.", "By Löwdin's projections, Sn's valence shell holds 1.32 s and 3.34 p electrons, of which the p orbital along the axis of Vzz holds 1.09 electrons, and the two across it 1.13 each on average. These counts move charge from anions to cations, so they compare only between sites with like neighbours, and to about 0.03 electron. In our tests an imbalance of under 0.2 electron followed the gradient poorly. In a few test crystals an s electron was worth about +3.6 mm/s of shift, and a p electron −0.4.", "The remaining notes are on the crystal's structure and ground state.", "Only some starts reach its moments, and DFT often gives such a metal moments that the real one lacks, so this one's may not be real."]}, "run_times": {"this_property": ["r²SCAN single point with electric field gradients, 2 runs (6 atoms, spin-polarised): 35 s (2,156 k-points) and 65 s (4,046 k-points) on 16 vCPUs (AMD EPYC).", "r²SCAN single point (6 atoms, 1,089 k-points, spin-polarised): 68 s on 4 vCPUs (AMD EPYC).", "Together these used 31 vCPU-minutes."]}}